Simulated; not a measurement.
{"formula": "FeP4", "space_group": "C2/c", "property": "effective masses", "method": {"name": "r²SCAN without spin–orbit coupling or phonons, as the bare bands' conductivity masses, averaged over each edge's carriers at 300 K", "program": "The DFT code and BoltzTraP2 26.3.1", "known_error": "We have no test on the edges of a gap that may lie between d levels, whose masses depend strongly on the functional."}, "notes": ["A carrier's mass is the harmonic mean over directions.", "The distance to the next band is the least at one k-point, among the states within 0.1 eV of the edge.", "Coordinates of k are in the reciprocal axes of the conventional cell.", "The remaining notes are on the crystal's structure and ground state.", "The gap in r²SCAN is typically 20 to 30% too narrow, by our tests."], "caution": "Some of these results are doubtful; see the notes after them.", "structure": {"cell": {"a": 5.044, "b": 10.38, "c": 11.067, "beta": 91.23}, "sites": [["Fe", "4c", 0.25, 0.25, 0], ["Fe", "4e", 0, 0.576, 0.25], ["P", "8f", 0.0395, 0.407, 0.5498], ["P", "8f", 0.0605, 0.1032, 0.5241], ["P", "8f", 0.2009, 0.0721, 0.7161], ["P", "8f", 0.201, 0.2326, 0.2075]], "relaxed_in": "r²SCAN", "starting_structure": "a measured one from the Crystallography Open Database"}, "values": {"electron_mass_mₑ": 0.97, "electron_masses_by_direction_mₑ": {"at 5° from the normal to the bc plane": 0.77, "along b": 1.0, "at 5° from c": 1.2}, "electron_density_of_states_mass_mₑ": 1.5, "effective_density_of_conduction_states_at_300_K_per_cm3": 4.6e+19, "conduction_bottom_at": "zone-boundary point k = (0, 1, 0)", "distance_to_the_next_conduction_band_eV": 0.01, "hole_mass_mₑ": 0.98, "hole_masses_by_direction_mₑ": {"along c": 0.42, "along a": 2.2, "along b": 4.7}, "hole_density_of_states_mass_mₑ": 2.9, "effective_density_of_valence_states_at_300_K_per_cm3": 1.3e+20, "valence_top_at": "near k = (0.46, 0, 0.37)", "distance_to_the_next_valence_band_eV": 0.21}, "ground_state": {"method": "r²SCAN", "program": "dft", "energy_above_hull_meV_per_atom": 0, "magnetic_order": "none"}, "notes_on_the_results": {"notes": ["HSE06 puts the valence top at zone-boundary point k = (0.5, 0.5, −0.5), so the holes' masses may differ from these."]}, "run_times": {"this_property": ["r²SCAN single point with band energies, 6 runs (20 atoms, 30 k-points): from 8 s (bands at 55 k-points) to 24 s (bands at 320 k-points) on 16 vCPUs (AMD EPYC), summing to 1.9 min.", "r²SCAN single point with band energies (20 atoms, 30 k-points, bands at 1 k-point): 7 s on 4 vCPUs (AMD EPYC).", "BoltzTraP2, band interpolation and Boltzmann transport (20 atoms, 10 bands, 838 irreducible k-points): 35 s on 4 vCPUs (AMD EPYC).", "Together these used 33 vCPU-minutes."]}}